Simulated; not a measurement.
{"formula": "CuAlS2", "space_group": "I-42d", "property": "point defect", "of": {"defect": "Mg on Al's site"}, "method": {"name": "r²SCAN supercell at one k-point, searched from several starting structures in PBEsol, corrected for its size, and set against HSE06's band edges", "program": "VASP 6.6.1, with our DFT code for the band edges and the permittivity, and pydefect 0.10.1 for the correction", "known_error": "Twenty-four acceptors' levels were 0.26 eV from measured ones on average, and mostly too deep; formation energies were 0.5 eV off for Schottky and Frenkel pairs, nearly all in halides, and a like calculation of neutral oxygen vacancies was 0.8 eV off."}, "notes": ["Charges from +1 to −1 were calculated, in a supercell of 48 atoms whose images lie 9.9 Å apart. There, at one mean-value k-point, away from Γ, VASP relaxed six defect structures with PBEsol, and then, with r²SCAN, the best at each charge that the defect held. A relaxation stops, often at its first step in the second functional, once it is predicted to gain under 4 meV more in the first or 8 meV in the second, and that gain is counted. One that runs out of steps may have up to 50 meV left. The size correction (after Kumagai and Oba) uses a static permittivity of 7.8 to 8.1 by axis.", "The remaining notes are on the crystal's structure and ground state.", "r²SCAN puts Cu's and Ag's filled d levels too high, so such a compound's gap is typically 0.6 to 1.1 eV too narrow, and can close."], "caution": "Some of these results are doubtful; see the notes after them.", "values": {"host_band_gap_eV": 3.16, "stable_charges": [0, -1], "transition_levels": [{"charges": "0/-1", "above_valence_band_eV": 0.12, "below_conduction_band_eV": 3.03, "kind": "probably a shallow acceptor"}], "formation_energy_with_fermi_level_at_valence_band_top_eV": {"0": 1.23, "-1": 1.35}, "formation_energy_with_fermi_level_in_mid_gap_eV": -0.23, "growth_for_these_energies": {"favours_the_defect": "most", "chemical_potentials_from_elements_at_0_K_eV": {"Mg": -2.84, "Al": -2.75}, "in_equilibrium_with": ["solid MgS from the Materials Project", "solid Cu₃AlS₄ from our own calculations"]}, "unpaired_electrons": {"0": 1, "-1": 0}}, "structure": {"cell": {"a": 5.294, "c": 10.478}, "sites": [["Cu", "4a", 0, 0, 0], ["Al", "4b", 0, 0, 0.5], ["S", "8d", 0.2568, 0.25, 0.125]], "relaxed_in": "r²SCAN", "starting_structure": "a measured one from the Crystallography Open Database"}, "ground_state": {"method": "r²SCAN", "program": "our DFT code", "energy_above_hull_meV_per_atom": 0, "magnetic_order": "none"}, "notes_on_the_results": {"notes": ["Aligned by the mean electrostatic potential, HSE06's valence-band top lies 0.82 eV below r²SCAN's, and its conduction-band bottom 0.04 eV above r²SCAN's, whose gap is 2.29 eV with the supercell's settings. Unless it is said below, a deep level stays put while those edges move, so its depth changes by that edge's shift.", "At a charge of 0 the hole has a wide orbital made of the band's own states, so that hole's energy is counted from the valence-band top, and moves with it from r²SCAN to HSE06.", "At a charge of −1, it has 4 S at 2.38 Å, where Al had 4 S at 2.26 Å. At a charge of 0, with one unpaired electron, it has 4 S at 2.39 Å, where Al had 4 S at 2.26 Å.", "With the Fermi level less than 1.81 eV below the conduction-band bottom its energy is below zero, so it would form until it had pushed the Fermi level back.", "The level (0/−1) is probably shallow, since nearly all of its depth is the correction for the cell's size. Only the nearest neighbours are listed, so longer bonds may be left out. HSE06 often makes so wide a gap too narrow, by a few tenths of an eV or, in the widest, by over 2 eV, so levels may lie further from one edge or both than is given, and one just inside the true gap may be missed. The edges' error also passes into the formation energies of charged states, and of those with a shallow or localised carrier."]}, "run_times": {"this_property": ["Our DFT code, r²SCAN single point (8 atoms, 75 k-points): 2 s on 4 vCPUs (AMD EPYC).", "Our DFT code, HSE06 single point with band energies (8 atoms, 75 k-points, bands at 2 k-points): 17 s on 16 vCPUs (AMD EPYC).", "Our DFT code, r²SCAN single point with band energies (8 atoms, 147 k-points, bands at 4 k-points): 3 s on 4 vCPUs (AMD EPYC).", "Our DFT code, r²SCAN DFPT Γ-point phonons, permittivity and Born charges with their ground state (8 atoms, 5×5×5 k-mesh, 6×6×6 k-mesh for the field's response in a reduced basis): 66 s on 16 vCPUs (AMD EPYC).", "pydefect, finite-size charge corrections, 7 runs: 2 s each on 4 vCPUs (Intel Xeon), summing to 14 s.", "Its runs, timed or not, include those on the perfect crystal, and any on an element, but not those behind its hull of competing phases."]}}